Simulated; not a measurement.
{"formula": "La5Si3O13", "space_group": "P6_3/m", "property": "refractive index and optical absorption", "method": {"name": "r²SCAN by independent particles, moved to HSE06's gap, without excitons, local fields, phonons or spin–orbit coupling", "program": "dft", "known_error": "We have no test on magnets, and in our tests on 54 other crystals with direct gaps over 1.2 eV, it missed the refractive index measured below the gap by 3% on average."}, "notes": ["The onsets share the error of HSE06's gap. We have no test on such magnets, and in our tests on 44 magnetic insulators of 3d metals HSE06 missed the measured gap by 0.7 eV on average.", "The remaining notes are on the crystal's structure and ground state.", "r²SCAN can choose the wrong magnetic order, or give one to a crystal that really has none."], "caution": "Some of these results are doubtful; see the notes after them.", "values": {"refractive_index_at_long_wavelengths": 2.42, "electronic_permittivity": 5.84, "refractive_index_at_589_nm": 1.62, "refractive_index_at_589_nm_by_polarisation": {"across c": 1.68, "along c": 1.69}, "birefringence_at_long_wavelengths": 0.051, "birefringence_at_589_nm": 0.009, "abbe_number": null, "onset_of_direct_absorption_at_1_per_μm_eV": 0.85, "onset_above_band_gap_eV": 0.38, "onset_of_direct_absorption_at_10_per_μm_eV": 0.89, "direct_absorption_at_589_nm_per_μm": 7.8, "efficiency_of_an_ideal_solar_cell_0.5_μm_thick_by_direct_absorption_percent": 10.0}, "structure": {"cell": {"a": 9.787, "c": 7.215}, "sites": [["La", "4f", "1/3", "2/3", 0.0085], ["La", "6h", 0.0118, 0.2435, 0.25], ["Si", "6h", 0.4, 0.3676, 0.25], ["O", "2a", 0, 0, 0.25], ["O", "6h", 0.1585, 0.6822, 0.25], ["O", "6h", 0.5298, 0.122, 0.25], ["O", "12i", 0.093, 0.344, 0.5693]], "relaxed_in": "r²SCAN", "starting_structure": "a calculated one from the Materials Project"}, "ground_state": {"method": "r²SCAN", "program": "dft", "energy_above_hull_meV_per_atom": 49, "magnetic_order": "antiferromagnetic"}, "notes_on_the_results": {"notes": ["Every transition is moved up by 0.51 eV, which makes the least direct gap 0.84 eV, as in HSE06. The band gap in HSE06 is 0.47 eV, and without phonons nothing is absorbed between the two.", "The transition across r²SCAN's least direct gap, at Γ, is forbidden or nearly so: its Kane energy 2|p|²/m is under 0.01 eV. No transition at that point up to 3.0 eV higher has a mean Kane energy of 1 eV. But absorption is strong just above that gap, so the transition across the least direct gap doesn't describe the edge.", "The polarisations' onsets lie close together: their spread, from where one reaches 1 per μm to where all do, is 0.02 eV.", "Up to 8 eV, the mean ε₂, smoothed, has peaks of 6.7 at 1.0 eV, 2.2 at 2.0 eV and 0.91 at 2.7 eV.", "Light of 589 nm lies above the direct gap, so the index there is the real part of a complex one, which we haven't tested and which can change fast with the wavelength. The mean index doesn't rise from 656 nm to 486, where it is 2.16 and 1.85, so it has no Abbe number.", "Sunlight (AM1.5G) offers 66.8 mA/cm² above the band gap of 0.47 eV, of which a film 500 nm thick on a mirror, with no reflection at its front, absorbs 52.0 by direct transitions. With only the radiative loss of a perfect absorber with that gap, a film's efficiency would be 10.0%. That is as uncertain as the absorption near the edge.", "The shift exceeds the gap that it corrects, so the strength of the absorption near the edge is uncertain. Where that absorption is strong, the index is uncertain too, even at long wavelengths. In a magnet one shift for all transitions is crude, and those within an ion's own shell, which colour many such crystals, are missing. r²SCAN misplaces the f levels of La, so the transitions from or to them are unreliable.", "The remaining notes are on the crystal's structure and ground state.", "In r²SCAN, a gap as narrow as this crystal's is often half the real one, or less."]}, "run_times": {"this_property": ["HSE06 single point with band energies, 4 runs (42 atoms, 3×3×3 k-mesh, spin-polarised): from 98 s (bands at 4 k-points) to 5.6 min (bands at 9 k-points) on 32 vCPUs, summing to 14 min.", "r²SCAN single point with independent-particle optics, 2 runs (42 atoms, 80 k-points, spin-polarised): 10 s (1 k-point for the optics, 168 empty bands) and 5.3 min (247 empty bands) on one H100 GPU.", "Together these used 7.6 vCPU-hours and 5.4 min of an H100."]}}